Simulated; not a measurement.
{"formula": "MnNi12Zn3", "space_group": "P4/mmm", "property": "magnetocrystalline anisotropy and orbital moments", "method": {"name": "r²SCAN with spin–orbit coupling, in the projected form, by second variation, summed by tetrahedra", "program": "dft", "known_error": "On 20 ferromagnetic metals in our tests, given their measured structures and orders, it had the measured easy direction for 16 and the anisotropy constant within a factor of two for 10, but another order can reverse its sign. r²SCAN has no unique form for spins that can tilt. On 60 random magnets with small cells, in the DFT code but with smearing, older PAW data and coarser k-meshes, the spin–orbit part in its multicollinear form, which we trust less, differed from the projected form's by a median of 21%, and had the other sign for 6. In the projected form, second variation came within 10% of self-consistent runs for 56 of the 58 of those that had both."}, "notes": ["The anisotropy is for 0 K, and includes the dipolar energy. We haven't tested the orbital moments against measurements.", "An element's sites are numbered as they come in the structure.", "The remaining notes are on the crystal's structure and ground state.", "r²SCAN can give a metal moments that are too large, or that the real one lacks, and can choose the wrong order."], "values": {"anisotropy_constant_MJ_per_m3": -0.33, "anisotropy_energy_meV_per_magnetic_atom": -0.045, "easy_plane_at_right_angles_to": "c", "direction_is_clear_of_the_k_point_error": true, "field_that_turns_it_out_of_the_plane_T": 1.4, "spin_magnetisation_T": 0.61, "orbital_moments_μB": {"spins along c": {"Mn": 0.014, "Ni1": 0.037, "Ni2": 0.04, "Ni3": 0.041, "Ni4": 0.032, "Ni5": 0.029}, "spins along a": {"Mn": 0.014, "Ni1": 0.034, "Ni2": 0.029, "Ni3": 0.036, "Ni4": 0.032, "Ni5": 0.032}}}, "structure": {"cell": {"a": 3.542, "c": 14.077}, "sites": [["Mn", "1a", 0, 0, 0], ["Ni", "1c", 0.5, 0.5, 0], ["Ni", "1d", 0.5, 0.5, 0.5], ["Ni", "2h", 0.5, 0.5, 0.25], ["Ni", "4i", 0, 0.5, 0.1256], ["Ni", "4i", 0, 0.5, 0.3753], ["Zn", "1b", 0, 0, 0.5], ["Zn", "2g", 0, 0, 0.2511]], "relaxed_in": "r²SCAN", "starting_structure": "a calculated one from the Alexandria database"}, "ground_state": {"method": "r²SCAN", "program": "dft", "energy_above_hull_meV_per_atom": 19, "magnetic_order": "ferromagnetic"}, "notes_on_the_results": {"notes": ["Spin–orbit coupling is added to the collinear state by second variation. In r²SCAN the spin moments within atomic spheres are Mn 3.47, Ni1 0.70, Ni2 0.50, Ni3 0.53, Ni4 0.59, Ni5 0.47, Zn2 −0.04 μB. The magnetic atoms are taken to be those of Mn, Ni1, Ni3 and Ni4.", "The spins lie in the plane at right angles to c. Along c they cost 0.045 meV per magnetic atom more, so K = −0.327 MJ/m³, to within about 0.069 from the k-points and how they are summed.", "In meV per magnetic atom, the energy along a less that along c is made of −0.0143 from spin–orbit coupling in second variation with smearing, −0.0190 from removing the smearing and −0.0118 from the dipolar fields between the atoms (without a sample's shape). Half the change in each element's spin–orbit energy is Mn +0.0002, Ni −0.0150, Zn +0.0007. That splits what two elements cause together equally between them, and would add up to the first part if second order were exact. The shares leave out what removing the smearing adds, so they are at best a rough guide to which element causes the anisotropy.", "Orbital moments are means over a site's atoms, projected on orthogonalised (Löwdin) atomic orbitals, in second variation, and positive where parallel to the atom's spin.", "As a magnet it has no easy axis, and so no magnetic hardness.", "The dipolar part is summed over the spin density of the run without spin–orbit coupling. It leaves out each atom's field on itself, taking an atom to be all the points that lie nearest to it.", "In its projected form, r²SCAN sees the spin density only along the direction that is being tested, so a tilt of the spins away from that direction has no exchange field.", "The finest k-mesh has 9,801 points. The directions' energies are summed on it by tetrahedra, which have no smearing but converge more slowly with the k-mesh. The density, the spin and orbital moments and the elements' shares have a Gaussian smearing of 0.1 eV. The PAW data and the cutoff, of 528 eV, are the defaults of the DFT code."]}, "run_times": {"this_property": ["r²SCAN single point (16 atoms, 363 k-points, spin-polarised): 22 s on 8 vCPUs (Intel Xeon).", "NumPy and SciPy, dipolar sum over the spin density: 5 s on 8 vCPUs (Intel Xeon).", "r²SCAN single point with force-theorem magnetic anisotropy, continued from the converged state, 2 runs (16 atoms, 363 k-points, spin-polarised): 5.2 min (2,904-point k-mesh for the non-self-consistent bands) and 8.7 min (9,801-point k-mesh for the non-self-consistent bands) on 8 vCPUs (Intel Xeon).", "Together these used 1.9 vCPU-hours."]}}